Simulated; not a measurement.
{"formula": "C24H34O6", "space_group": "C2", "property": "electric field gradients and quadrupole couplings", "method": {"name": "r²SCAN+rVV10", "program": "dft", "known_error": "In our tests on 74 crystals, 83 quadrupole couplings of various elements lay typically 10% from the measured ones, and within 25% four times in five, though small ones can be far off."}, "notes": ["The gradients are for atoms at rest. Vzz is the tensor's principal value of largest size. A coupling is the size of eQVzz/h, for the isotope's tabulated quadrupole moment Q (Stone, IAEA, INDC(NDS)-0833, 2021). A site's number counts its element's sites in the structure's order.", "Our tests had no ²H. Where water or a CH₃, NH₃ or NH₄ group turns, a measured coupling is an average, and can be far smaller.", "The remaining notes are on the crystal's structure and ground state.", "In a crystal of molecules, the gap in r²SCAN+rVV10 was typically 35 to 45% narrower than by G₀W₀ in our tests."], "caution": "Some of these results are doubtful; see the notes after them.", "structure": {"cell": {"a": 21.9, "b": 5.231, "c": 10.702, "beta": 116.99}, "sites": [["C", "4c", 0.0395, 0.0113, 0.0344], ["C", "4c", 0.0664, 0.0456, 0.9274], ["C", "4c", 0.0724, 0.3184, 0.7622], ["C", "4c", 0.0709, 0.7673, 0.1197], ["C", "4c", 0.1076, 0.5, 0.4721], ["C", "4c", 0.1476, 0.779, 0.2062], ["C", "4c", 0.1788, 0.9605, 0.3111], ["C", "4c", 0.1894, 0.6036, 0.1817], ["C", "4c", 0.2089, 0.298, 0.6361], ["C", "4c", 0.2245, 0.7718, 0.8712], ["C", "4c", 0.2499, 0.9709, 0.3892], ["C", "4c", 0.2397, 0.1102, 0.7406], ["H", "4c", 0.0611, 0.5133, 0.7217], ["H", "4c", 0.0475, 0.8922, 0.8481], ["H", "4c", 0.049, 0.1823, 0.675], ["H", "4c", 0.047, 0.7305, 0.1882], ["H", "4c", 0.057, 0.1759, 0.1054], ["H", "4c", 0.058, 0.6043, 0.0483], ["H", "4c", 0.0528, 0.4715, 0.4326], ["H", "4c", 0.1227, 0.0314, 0.9798], ["H", "4c", 0.1279, 0.287, 0.8104], ["H", "4c", 0.1206, 0.4942, 0.3848], ["H", "4c", 0.1229, 0.6854, 0.5248], ["H", "4c", 0.1478, 0.0966, 0.3338], ["H", "4c", 0.1652, 0.4602, 0.1008], ["H", "4c", 0.1812, 0.6713, 0.8716], ["H", "4c", 0.2273, 0.6158, 0.5307], ["H", "4c", 0.2416, 0.1357, 0.1443], ["H", "4c", 0.2473, 0.3699, 0.0284], ["O", "4c", 0.0467, 0.2869, 0.8607], ["O", "4c", 0.1393, 0.2956, 0.5676], ["O", "4c", 0.1958, 0.9481, 0.7585]], "relaxed_in": "r²SCAN+rVV10", "starting_structure": "a measured one from the Crystallography Open Database"}, "values": {"sites": {"C1": {"Vzz_1e21_V_per_m2": -0.61, "asymmetry": 0.2}, "C2": {"Vzz_1e21_V_per_m2": 3.66, "asymmetry": 0.05}, "C3": {"Vzz_1e21_V_per_m2": 3.69, "asymmetry": 0.05}, "C4": {"Vzz_1e21_V_per_m2": -0.79, "asymmetry": 0.78}, "C5": {"Vzz_1e21_V_per_m2": 4.44, "asymmetry": 0.05}, "C6": {"Vzz_1e21_V_per_m2": 2.42, "asymmetry": 0.33}, "C7": {"Vzz_1e21_V_per_m2": 2.15, "asymmetry": 0.23}, "C8": {"Vzz_1e21_V_per_m2": 1.75, "asymmetry": 0.26}, "C9": {"Vzz_1e21_V_per_m2": -2.92, "asymmetry": 0.6}, "C10": {"Vzz_1e21_V_per_m2": 4.3, "asymmetry": 0.07}, "C11": {"Vzz_1e21_V_per_m2": 2.16, "asymmetry": 0.26}, "C12": {"Vzz_1e21_V_per_m2": -3.06, "asymmetry": 0.51}, "H1": {"Vzz_1e21_V_per_m2": 2.78, "asymmetry": 0.07, "isotope": "2H", "quadrupole_coupling_size_MHz": 0.192, "highest_NQR_line_MHz": 0.147}, "H2": {"Vzz_1e21_V_per_m2": 2.59, "asymmetry": 0.07, "isotope": "2H", "quadrupole_coupling_size_MHz": 0.179, "highest_NQR_line_MHz": 0.137}, "H3": {"Vzz_1e21_V_per_m2": 2.66, "asymmetry": 0.07, "isotope": "2H", "quadrupole_coupling_size_MHz": 0.184, "highest_NQR_line_MHz": 0.141}, "H4": {"Vzz_1e21_V_per_m2": 2.76, "asymmetry": 0.04, "isotope": "2H", "quadrupole_coupling_size_MHz": 0.19, "highest_NQR_line_MHz": 0.145}, "H5": {"Vzz_1e21_V_per_m2": 2.66, "asymmetry": 0.0, "isotope": "2H", "quadrupole_coupling_size_MHz": 0.184, "highest_NQR_line_MHz": 0.138}, "H6": {"Vzz_1e21_V_per_m2": 2.65, "asymmetry": 0.04, "isotope": "2H", "quadrupole_coupling_size_MHz": 0.183, "highest_NQR_line_MHz": 0.139}, "H7": {"Vzz_1e21_V_per_m2": 2.82, "asymmetry": 0.09, "isotope": "2H", "quadrupole_coupling_size_MHz": 0.195, "highest_NQR_line_MHz": 0.151}, "H8": {"Vzz_1e21_V_per_m2": 2.58, "asymmetry": 0.08, "isotope": "2H", "quadrupole_coupling_size_MHz": 0.178, "highest_NQR_line_MHz": 0.137}, "H9": {"Vzz_1e21_V_per_m2": 2.68, "asymmetry": 0.08, "isotope": "2H", "quadrupole_coupling_size_MHz": 0.185, "highest_NQR_line_MHz": 0.142}, "H10": {"Vzz_1e21_V_per_m2": 2.67, "asymmetry": 0.09, "isotope": "2H", "quadrupole_coupling_size_MHz": 0.184, "highest_NQR_line_MHz": 0.143}, "H11": {"Vzz_1e21_V_per_m2": 2.61, "asymmetry": 0.08, "isotope": "2H", "quadrupole_coupling_size_MHz": 0.18, "highest_NQR_line_MHz": 0.139}, "H12": {"Vzz_1e21_V_per_m2": 2.91, "asymmetry": 0.08, "isotope": "2H", "quadrupole_coupling_size_MHz": 0.201, "highest_NQR_line_MHz": 0.155}, "H13": {"Vzz_1e21_V_per_m2": 2.89, "asymmetry": 0.09, "isotope": "2H", "quadrupole_coupling_size_MHz": 0.2, "highest_NQR_line_MHz": 0.155}, "H14": {"Vzz_1e21_V_per_m2": 2.79, "asymmetry": 0.1, "isotope": "2H", "quadrupole_coupling_size_MHz": 0.193, "highest_NQR_line_MHz": 0.149}, "H15": {"Vzz_1e21_V_per_m2": 2.86, "asymmetry": 0.09, "isotope": "2H", "quadrupole_coupling_size_MHz": 0.198, "highest_NQR_line_MHz": 0.153}, "H16": {"Vzz_1e21_V_per_m2": 2.64, "asymmetry": 0.08, "isotope": "2H", "quadrupole_coupling_size_MHz": 0.183, "highest_NQR_line_MHz": 0.141}, "H17": {"Vzz_1e21_V_per_m2": 2.72, "asymmetry": 0.08, "isotope": "2H", "quadrupole_coupling_size_MHz": 0.188, "highest_NQR_line_MHz": 0.145}, "O1": {"Vzz_1e21_V_per_m2": -18.9, "asymmetry": 0.88, "Vzz_axis": "at 90° to its shortest bond (to C)", "isotope": "17O", "quadrupole_coupling_size_MHz": 11.7, "highest_NQR_line_MHz": 3.16}, "O2": {"Vzz_1e21_V_per_m2": 17.7, "asymmetry": 0.71, "Vzz_axis": "at 32° to its shortest bond (to C)", "isotope": "17O", "quadrupole_coupling_size_MHz": 10.9, "highest_NQR_line_MHz": 3.03}, "O3": {"Vzz_1e21_V_per_m2": 17.7, "asymmetry": 0.69, "Vzz_axis": "at 32° to its shortest bond (to C)", "isotope": "17O", "quadrupole_coupling_size_MHz": 11.0, "highest_NQR_line_MHz": 3.05}}}, "ground_state": {"method": "r²SCAN+rVV10", "program": "dft", "energy_above_hull_meV_per_atom": 192, "magnetic_order": "none"}, "notes_on_the_results": {"notes": ["By Löwdin's projections, O1's p orbital along the axis of Vzz holds 1.89 electrons, and the two across it 1.43 each on average; O2's p orbital along the axis of Vzz holds 1.25 electrons, and the two across it 1.73 each on average; O3's p orbital along the axis of Vzz holds 1.25 electrons, and the two across it 1.73 each on average. These counts move charge from anions to cations, so they compare only between sites with like neighbours, and to about 0.03 electron. In our tests such counts followed large changes of a gradient, but not always those of about 10%.", "Where the asymmetry is near 1, Vzz's sign and axis say little.", "The remaining notes are on the crystal's structure and ground state.", "Its volume ends 8% smaller than in the measured structure from which it began. The calculation leaves out thermal and zero-point expansion."]}, "run_times": {"this_property": ["r²SCAN+rVV10 single point with electric field gradients (64 atoms, 80 k-points): 26 s on 16 vCPUs (AMD EPYC).", "r²SCAN+rVV10 single point (64 atoms, 80 k-points): 58 s on 16 vCPUs (AMD EPYC).", "Together these used 22 vCPU-minutes."]}}